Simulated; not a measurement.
{"formula": "CsNaNpTe3", "space_group": "P2_1/m", "property": "effective masses", "method": {"name": "r²SCAN+rVV10 without spin–orbit coupling or phonons, as the bare bands' conductivity masses, averaged over each edge's carriers at 300 K", "program": "The DFT code and BoltzTraP2 26.3.1"}, "notes": ["A carrier's mass is the harmonic mean over directions.", "The distance to the next band is the least at one k-point, among the states within 0.1 eV of the edge.", "The masses are averaged over magnetic domains.", "The moments are held in their order, which a real crystal may have lost at 300 K. Another order, even of nearly the same energy, can halve or double a heavy mass.", "Values are capped at 50 mₑ. A heavier mass is only rough, and the interpolation's noise can make it far too light.", "In reality an actinide's 5f bands are much changed by spin–orbit coupling and by correlation, which are left out, so the figures for any edge that is made of them are only a rough guide.", "The remaining notes are on the crystal's structure and ground state.", "A partly filled 5f shell has several states in r²SCAN, and a calculation can end in one that is up to 0.1 eV per atom above the lowest, with another gap and another ranking of the magnetic orders.", "The ground state's moments on neptunium are the spins alone, without the orbital moments that spin–orbit coupling brings. The real moments on neptunium, and their order, may be quite different, or they may vanish.", "With moments on an open 5f shell, the gap in r²SCAN+rVV10 was typically one to two thirds of HSE06's in our tests, both without spin–orbit coupling, which may narrow them.", "r²SCAN+rVV10 can choose the wrong magnetic order, or give one to a crystal that really has none."], "caution": "Some of these results are doubtful; see the notes after them.", "structure": {"cell": {"a": 9.654, "b": 4.668, "c": 11.012, "beta": 108.1}, "sites": [["Cs", "2e", 0.2337, 0.25, 0.2717], ["Na", "2e", 0.0712, 0.25, 0.6025], ["Np", "2e", 0.6818, 0.25, 0.1453], ["Te", "2e", 0.1199, 0.25, 0.8842], ["Te", "2e", 0.532, 0.25, 0.8554], ["Te", "2e", 0.749, 0.25, 0.431]], "relaxed_in": "r²SCAN+rVV10", "starting_structure": "a calculated one from the Alexandria database"}, "values": {"electron_mass_mₑ": "over 50", "electron_masses_by_direction_mₑ": {"at 21° from [101]": 30, "along b": "over 50", "at 13° from [10−1]": "over 50"}, "electron_density_of_states_mass_mₑ": 12, "effective_density_of_conduction_states_at_300_K_per_cm3": 1e+21, "distance_to_the_next_conduction_band_of_its_spin_eV": 0.06, "hole_mass_mₑ": 3.0, "hole_masses_by_direction_mₑ": {"along b": 1.1, "along [101]": 30, "at 8° from [10−1]": "over 50"}, "hole_density_of_states_mass_mₑ": 4.6, "effective_density_of_valence_states_at_300_K_per_cm3": 2.5e+20, "distance_to_the_next_valence_band_of_its_spin_eV": 0.04}, "ground_state": {"method": "r²SCAN+rVV10", "program": "dft", "energy_above_hull_meV_per_atom": 98, "magnetic_order": "antiferromagnetic", "kind_of_order_is_decided_in_this_method": false}, "notes_on_the_results": {"notes": ["Electrons: 29.7 mₑ at 21° from [101], 75 along b and 82 at 13° from [10−1], with a harmonic mean of 51. Their density-of-states mass, with all bands and valleys, is 11.9 mₑ. At the edge's own wavevector, the next band of its spin lies 0.14 eV higher. Among the states within 0.1 eV of the edge, that vertical distance falls to about 0.06 eV.", "Holes: 1.06 mₑ along b, 29.8 along [101] and 94 at 8° from [10−1], with a harmonic mean of 3.04. Their density-of-states mass, with all bands and valleys, is 4.57 mₑ. At the edge's own wavevector, the next band of its spin lies 0.09 eV lower. Among the states within 0.1 eV of the edge, that vertical distance falls to about 0.04 eV.", "The gap of these bands, 0.78 eV, is well under HSE06's, 1.35, so their edges may be other states than the real ones, or have other shapes.", "The magnetic cell is twice as large as the crystal's primitive cell. That folds the bands, so the next band can be the same one, brought from another wavevector.", "The remaining notes are on the crystal's structure and ground state.", "The magnetic order is undecided, since the states that were compared may fill their orbitals differently.", "An earlier run with moments ended about 22 meV per atom below the ground state that is given, in a state of the electrons that the final runs didn't find again. So the crystal's energy is probably too high by about that, and the differences between its magnetic orders are in doubt.", "The ground state's band edges weren't searched for again with spin–orbit coupling, so its gap with that may be too wide."], "on_the_method": {"known_error": "We have no test on magnets or on bands as narrow as its electrons' and holes', whose masses depend strongly on the functional, and whose real carriers often hop as small polarons."}}, "run_times": {"this_property": ["r²SCAN+rVV10 single point with band energies, with its SCF unconverged, 5 runs (24 atoms, 96 k-points, spin-polarised): from 24 min (bands at 250 k-points) to 35 min (bands at 37 k-points) on 16 vCPUs (Intel Xeon), summing to 2.5 h.", "r²SCAN+rVV10 single point with band energies, 5 runs (24 atoms, 96 k-points, spin-polarised): from 17 min (bands at 263 k-points) to 38 min (bands at 250 k-points) on 32 vCPUs, summing to 2.4 h.", "BoltzTraP2, band interpolation and Boltzmann transport (24 atoms, 32 bands, 518 irreducible k-points): 11 s on 4 vCPUs (AMD EPYC).", "Together these used 117 vCPU-hours."]}}